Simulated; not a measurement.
{"formula": "MgFeSi2O6", "space_group": "C2/c", "property": "band gap", "method": {"name": "HSE06, without phonons or spin–orbit coupling", "program": "dft", "known_error": "In our tests on 44 magnetic insulators of 3d metals, HSE06 missed the measured gap, mostly an edge of absorption, by 0.7 eV on average, and was usually too wide."}, "notes": ["Whether the gap is direct is judged in the zone of the magnetic cell, which is twice as large as the crystal's primitive cell and folds its bands.", "Excitations within a partly filled d shell can absorb light far below this gap.", "The remaining notes are on the crystal's structure and ground state.", "r²SCAN+U can choose the wrong magnetic order, or give one to a crystal that really has none."], "structure": {"cell": {"a": 10.073, "b": 8.881, "c": 5.358, "beta": 112.02}, "sites": [["Mg", "4e", 0, 0.2385, 0.25], ["Fe", "4e", 0, 0.5969, 0.25], ["Si", "8f", 0.2063, 0.0883, 0.6959], ["O", "8f", 0.1184, 0.2418, 0.6494], ["O", "8f", 0.121, 0.404, 0.1765], ["O", "8f", 0.1523, 0.0288, 0.3779]], "relaxed_in": "r²SCAN+U (U = 2.5 eV on Fe)", "starting_structure": "a calculated one from the Alexandria database"}, "values": {"band_gap_eV": 3.47, "gap_type": "indirect, but nearly direct", "least_direct_gap_eV": 3.48, "sizes_of_the_largest_moments_within_atomic_spheres_μB": {"Fe": 3.47}}, "ground_state": {"method": "r²SCAN+U", "program": "dft", "energy_above_hull_meV_per_atom": 32, "band_gap_eV": 2.95, "magnetic_order": "antiferromagnetic"}, "notes_on_the_results": {"notes": ["The remaining notes are on the crystal's structure and ground state.", "The crystal lies 32 meV per atom above another structure of this formula, one from the Materials Project in space group Pbca."]}, "run_times": {"this_property": ["HSE06 single point with band energies (40 atoms, 16 k-points, bands at 4 k-points, spin-polarised): 97 s on 16 vCPUs (AMD EPYC)."]}}